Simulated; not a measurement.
{"material": "amorphous Si₄₄C₂₆H₂₄O₆ at 2.116 g/cm³", "family": "covalent amorphous films", "design": {"base": "Si", "second": "C", "second_percent": 26, "third": "O", "third_percent": 6, "fourth": "H", "fourth_percent": 24, "packing": 90}, "nominal_atomic_percent": {"C": 26.0, "H": 24.0, "O": 6.0, "Si": 44.0}, "method": "One cell of this glass, which learned potentials quenched from the melt and DFT then relaxed. One cell's values scatter about the glass's. Springs hindered gas molecules from forming while it was hot, and O from bonding to C or H. The density is an input. So fast a quench leaves far more dangling bonds than a real film has, and the composition may really crystallise or unmix. VASP then calculated the cells in r²SCAN+rVV10 at one k-point, without spin. A cell counts as relaxed if no force is over 0.15 eV/Å. A learned potential proposes how the ions follow a strain or a field, and directions in which it slides are pinned. That can leave one cell's modulus a fifth too high. The moduli are Voigt's averages, an upper bound. Neighbours are counted within 0.4 Å of the sum of their covalent radii but not across four-membered rings, and their means are over the atoms other than hydrogen. The mean bond length averages each kind of bond's median, and leaves out bonds to hydrogen. The formation energy is from the elements' crystals and molecules, whose runs had their own cutoff and k-meshes, with no correction. The electrons' responses are plain r²SCAN's. The spectrum is of independent electrons on a finer mesh, with the empty bands raised by HSE06's shift. The index is at 633 nm, from ε∞ in a finite field, with that spectrum's dispersion. A defect's absorption can pull a cell's index below √ε∞.", "check_against_measurements": {"summary": "Against measurements on deposited films, at their measured densities, this method's mean error, and its root-mean-square error in a change, were: Young's modulus 15% high and 31% (9 cases, and 4 with no value); index 31% high and 76% (10 cases, and 7 with no value); dielectric constant κ 4% low and 23% (13 cases, and 1 with no value). Over amorphous materials of all sorts, they were 1% high and 2% for 50 bond lengths, and 1% high and 13% for 53 coordination numbers. The index did no better than predicting no change. No formation energy or thermal conductivity was compared.", "properties": {"Young's modulus": {"bar": "missed, with an error in a change of 31%, against a bar of 22% and 143% for predicting no change", "least_change_taken_as_resolved": "37%"}, "dielectric constant κ": {"bar": "missed, with an error in a change of 23%, against a bar of 15% and 40% for predicting no change", "least_change_taken_as_resolved": "27%"}, "mean bond length": {"bar": "missed, with an error in a change of 2.7% among films, against a bar of 2% and 22% for predicting no change", "least_change_taken_as_resolved": "4%"}, "mean coordination number": {"bar": "missed, with an error in a change of 13% (15% among films), against a bar of 10% and 69% for predicting no change", "least_change_taken_as_resolved": "17%"}}, "failed": {"refractive index": "an error in a change of 76%, against a bar of 3.5% and 18% for predicting no change"}}, "atoms_in_the_cell": {"C": 30, "H": 28, "O": 7, "Si": 51}, "density_g_per_cm3": 2.116, "youngs_modulus_gpa": 87.736, "mean_coordination": 3.841, "mean_bond_length_angstrom": 1.959, "formation_energy_ev_per_atom": -0.147, "pressure_gpa": -2.621, "bulk_modulus_gpa": 46.977, "shear_modulus_gpa": 36.903, "failures": [], "structure_from_the_learned_potential": {"cubic_cell_side_angstrom": 11.49, "positions_angstrom": {"C": [[9.783, 6.633, 11.021], [1.137, 1.87, 8.18], [3.071, 8.622, 11.355], [1.141, 9.412, 2.336], [0.092, 4.704, 1.432], [1.253, 9.902, 7.244], [0.804, 5.352, 4.587], [0.434, 9.224, 10.077], [11.018, 3.096, 5.819], [1.293, 6.23, 10.475], [11.069, 4.108, 9.777], [2.135, 3.175, 10.89], [2.178, 6.933, 2.53], [4.122, 2.194, 8.498], [8.506, 5.773, 8.613], [2.608, 7.726, 8.441], [2.993, 0.479, 6.119], [9.966, 9.832, 0.688], [4.638, 9.479, 6.87], [1.961, 4.562, 7.966], [3.372, 8.991, 4.462], [11.441, 6.847, 7.73], [11.135, 1.03, 10.758], [2.255, 0.034, 0.434], [9.537, 6.328, 5.601], [0.384, 8.183, 4.961], [10.602, 7.125, 2.59], [5.085, 11.115, 4.0], [2.659, 3.07, 5.696], [2.923, 10.849, 9.059]], "H": [[4.786, 0.671, 10.659], [3.912, 2.653, 1.393], [5.285, 2.194, 5.959], [9.145, 9.2, 0.324], [0.495, 10.869, 4.797], [5.55, 7.398, 5.149], [7.685, 11.0, 1.68], [7.17, 7.029, 4.393], [7.507, 0.95, 3.663], [6.702, 2.285, 9.474], [8.706, 2.312, 0.107], [4.118, 6.264, 10.23], [6.186, 6.819, 7.782], [9.531, 0.772, 6.118], [8.337, 2.835, 6.37], [8.244, 3.205, 2.861], [7.183, 10.428, 7.642], [4.954, 6.627, 2.486], [7.632, 10.154, 4.482], [8.48, 4.243, 10.863], [9.537, 10.635, 9.595], [5.357, 2.202, 3.049], [7.372, 10.086, 10.728], [10.707, 0.923, 4.114], [6.859, 0.437, 5.878], [9.59, 11.05, 3.133], [9.237, 8.753, 4.316], [10.263, 9.975, 6.204]], "O": [[7.027, 5.144, 6.135], [9.113, 8.203, 8.345], [9.773, 2.029, 8.284], [5.92, 4.437, 8.429], [4.987, 3.602, 10.783], [3.617, 4.878, 3.737], [3.631, 5.061, 1.051]], "Si": [[1.168, 3.194, 6.814], [10.562, 4.7, 4.942], [3.991, 10.544, 5.45], [7.886, 5.837, 4.896], [9.926, 5.83, 1.397], [9.618, 2.149, 6.642], [6.848, 11.405, 4.495], [0.032, 7.547, 10.973], [9.627, 6.82, 7.47], [8.816, 4.547, 3.169], [4.334, 7.931, 5.79], [9.446, 4.989, 10.026], [4.331, 1.106, 3.089], [4.452, 0.399, 9.14], [6.501, 8.954, 10.283], [10.199, 7.632, 4.346], [9.161, 11.176, 1.725], [9.905, 1.626, 0.657], [0.846, 6.727, 5.988], [5.839, 10.134, 8.205], [11.474, 2.844, 1.918], [0.19, 9.818, 5.783], [0.818, 8.461, 8.393], [11.082, 8.679, 1.643], [3.705, 3.612, 0.306], [3.956, 2.069, 6.598], [4.09, 0.069, 0.846], [3.677, 5.89, 2.46], [1.906, 8.147, 1.191], [4.235, 9.79, 2.949], [2.135, 10.122, 10.603], [10.665, 10.599, 10.548], [0.645, 5.933, 2.796], [3.057, 9.389, 7.851], [2.389, 1.533, 4.586], [2.62, 4.783, 5.053], [2.462, 2.984, 9.014], [5.505, 3.136, 9.294], [0.827, 4.557, 11.195], [6.902, 5.519, 7.733], [11.094, 2.222, 9.254], [2.89, 6.298, 6.96], [0.112, 2.092, 4.19], [8.447, 7.389, 9.691], [1.851, 0.15, 7.676], [4.741, 9.261, 0.588], [1.248, 1.605, 0.208], [2.024, 11.024, 2.298], [2.922, 7.129, 10.137], [1.786, 8.391, 3.762], [0.648, 5.467, 8.846]]}}, "structure_relaxed_by_dft": {"cubic_cell_side_angstrom": 11.49, "positions_angstrom": {"C": [[9.773, 6.613, 11.018], [1.106, 1.83, 8.182], [3.087, 8.628, 11.361], [1.122, 9.385, 2.301], [0.089, 4.695, 1.444], [1.296, 9.873, 7.24], [0.824, 5.354, 4.615], [0.45, 9.201, 10.054], [10.995, 3.083, 5.804], [1.312, 6.224, 10.47], [11.066, 4.096, 9.793], [2.125, 3.157, 10.884], [2.21, 6.933, 2.541], [4.113, 2.189, 8.499], [8.494, 5.77, 8.594], [2.672, 7.707, 8.438], [2.975, 0.487, 6.125], [9.98, 9.802, 0.664], [4.658, 9.517, 6.843], [1.924, 4.511, 7.969], [3.37, 9.061, 4.408], [11.463, 6.822, 7.696], [11.092, 1.025, 10.744], [2.152, 0.01, 0.41], [9.526, 6.348, 5.581], [0.388, 8.197, 4.95], [10.604, 7.102, 2.591], [5.122, 11.146, 4.04], [2.647, 3.066, 5.722], [2.963, 10.842, 9.059]], "H": [[4.977, 0.657, 10.562], [4.079, 2.592, 1.259], [5.27, 2.2, 5.964], [9.139, 9.191, 0.298], [0.379, 10.91, 4.864], [5.585, 7.511, 5.073], [7.703, 10.938, 1.721], [7.166, 7.043, 4.314], [7.582, 0.938, 3.749], [6.704, 2.375, 9.473], [8.653, 2.283, 0.129], [4.165, 6.272, 10.29], [6.188, 6.86, 7.756], [9.55, 0.727, 6.158], [8.3, 2.785, 6.323], [8.308, 3.17, 2.892], [7.223, 10.421, 7.62], [4.98, 6.536, 2.481], [7.638, 10.171, 4.653], [8.451, 4.242, 10.849], [9.524, 10.606, 9.571], [5.284, 2.282, 3.102], [7.407, 10.14, 10.667], [10.651, 0.94, 4.111], [6.831, 0.522, 5.965], [9.651, 10.98, 3.135], [9.237, 8.777, 4.301], [10.264, 9.881, 6.319]], "O": [[7.005, 5.181, 6.097], [9.144, 8.203, 8.374], [9.734, 2.077, 8.284], [5.868, 4.459, 8.333], [4.95, 3.739, 10.697], [3.602, 4.819, 3.74], [3.566, 5.003, 1.073]], "Si": [[1.148, 3.174, 6.833], [10.586, 4.711, 4.953], [3.982, 10.58, 5.453], [7.866, 5.86, 4.869], [9.916, 5.803, 1.412], [9.595, 2.13, 6.639], [6.868, 11.438, 4.599], [0.039, 7.519, 10.967], [9.641, 6.824, 7.457], [8.839, 4.533, 3.187], [4.353, 7.995, 5.726], [9.444, 4.967, 10.01], [4.311, 1.147, 3.167], [4.487, 0.415, 9.164], [6.509, 9.02, 10.233], [10.2, 7.649, 4.338], [9.183, 11.131, 1.736], [9.878, 1.616, 0.653], [0.899, 6.751, 5.967], [5.854, 10.192, 8.152], [11.463, 2.827, 1.926], [0.177, 9.799, 5.82], [0.866, 8.422, 8.376], [11.083, 8.63, 1.623], [3.711, 3.598, 0.26], [3.941, 2.081, 6.617], [3.877, 11.436, 1.164], [3.68, 5.835, 2.473], [1.942, 8.146, 1.207], [4.357, 9.778, 2.974], [2.143, 10.11, 10.577], [10.671, 10.578, 10.511], [0.664, 5.93, 2.82], [3.092, 9.387, 7.843], [2.367, 1.564, 4.62], [2.672, 4.78, 5.114], [2.432, 2.968, 9.002], [5.483, 3.184, 9.249], [0.834, 4.555, 11.199], [6.884, 5.542, 7.699], [11.067, 2.217, 9.246], [2.976, 6.395, 6.867], [0.102, 2.075, 4.2], [8.44, 7.388, 9.688], [1.849, 0.133, 7.686], [4.769, 9.245, 0.625], [1.223, 1.611, 0.176], [1.657, 11.138, 2.26], [2.956, 7.116, 10.14], [1.783, 8.416, 3.75], [0.659, 5.445, 8.833]]}}, "run_times": ["melt and quenches on learned NEPs in LAMMPS, and an anneal on PET-MAD-S 1.6, 6 runs (116 to 118 atoms): 2,998 to 3,150 s each on 4 vCPUs (Intel Xeon).", "r²SCAN+rVV10 relaxation in VASP, 6 runs (116 to 118 atoms): 594 to 1,678 s each on 16 vCPUs (AMD EPYC, Intel Xeon).", "r²SCAN response to a field in VASP, 4 runs (116 to 118 atoms): 863 to 2,378 s each on 16 vCPUs (AMD EPYC, Intel Xeon).", "r²SCAN+rVV10 force constants in VASP, 4 runs (116 to 118 atoms): 647 to 1,119 s each on 16 vCPUs (AMD EPYC).", "r²SCAN+rVV10 elastic constants in VASP, 6 runs (116 to 118 atoms): 1,112 to 2,458 s each on 16 vCPUs (AMD EPYC, Intel Xeon).", "HSE06 levels in VASP, 4 runs (116 to 118 atoms): 111 to 141 s each on 16 vCPUs (AMD EPYC).", "r²SCAN optical spectrum in VASP, 4 runs (116 to 118 atoms): 483 to 698 s each on 16 vCPUs (AMD EPYC, Intel Xeon).", "r²SCAN response to a field in VASP (again, by damped steps, as the Born charges had missed their sum rule), 2 runs (116 atoms): 5,163 to 6,001 s each on 16 vCPUs (AMD EPYC)."]}